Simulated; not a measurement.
{"formula": "Ti3Co2Ni", "space_group": "P-3m1", "property": "plasma frequency and Fermi velocity", "method": {"name": "r²SCAN", "program": "The DFT code and BoltzTraP2 26.3.1", "known_error": "In our tests on 28 metals, its plasma frequencies missed the measured ones by 13% in the median and were mostly too high, most of all in the magnets Fe and FeSn, at 1.7 and 2.6 times the measured."}, "notes": ["BoltzTraP2 interpolated the bands from 8394 irreducible k-points. The sums over the Fermi surface are at 300 K, without spin–orbit coupling. The plasma frequency is Drude's, unscreened. All electrons are taken to have one mean free path λ, which isn't calculated. Correlations that make electrons heavier are left out.", "These are the figures of the magnetic order that is given, and can change much with that order.", "The remaining notes are on the crystal's structure and ground state.", "r²SCAN puts the magnetic metals Cr, Fe and Co too low in energy beside many of their compounds, so one that has been made can seem unstable, most of all where that element is among its competing phases.", "r²SCAN can give a metal moments that are too large, or that the real one lacks, and can choose the wrong order."], "values": {"plasma_frequency_eV": 3.33, "rms_fermi_velocity_1e5_m_per_s": 2.92, "resistivity_times_mean_free_path_1e-16_ohm_m2": 14.0, "lowest_plasma_frequency_eV": 3.29, "highest_plasma_frequency_eV": 3.41, "resistivity_times_mean_free_path_along_best_axis_1e-16_ohm_m2": 13.1, "resistivity_times_mean_free_path_along_worst_axis_1e-16_ohm_m2": 14.5, "spin_polarisation_of_current_percent": 43}, "structure": {"cell": {"a": 4.235, "c": 10.36}, "sites": [["Ti", "2c", 0, 0, 0.2494], ["Ti", "2d", "1/3", "2/3", 0.0833], ["Ti", "2d", "1/3", "2/3", 0.583], ["Co", "1a", 0, 0, 0], ["Co", "1b", 0, 0, 0.5], ["Co", "2d", "1/3", "2/3", 0.8323], ["Ni", "2d", "1/3", "2/3", 0.3319]], "relaxed_in": "r²SCAN", "starting_structure": "a calculated one from the Alexandria database"}, "ground_state": {"method": "r²SCAN", "program": "dft", "energy_above_hull_meV_per_atom": 34, "magnetic_order": "ferrimagnetic"}, "repeats": [{"of": "a sum over the Fermi surface", "report": ["It gave no result. It was stopped before it finished."], "run_times": {"this_calculation": ["BoltzTraP2, band interpolation and Boltzmann transport, 4 runs (12 atoms, 15 bands): from 6 s (68 irreducible k-points) to 12 s (1,103 irreducible k-points) on 4 vCPUs, summing to 32 s."]}}], "notes_on_the_results": {"notes": ["The plasma frequency is 3.29 eV in the ab plane and 3.41 along c, with a root mean square of 3.33.", "The resistivity times λ is 14.5 × 10⁻¹⁶ Ω m² in the ab plane and 13.1 along c, with a harmonic mean of 14.0.", "The mean plasma frequency is 2.82 eV for the majority spin and 1.78 eV for the minority spin, which add in squares. In these sums the two spins have 0.40 and 0.26 states per eV and atom, with root-mean-square velocities of 3.17 and 2.49 × 10⁵ m/s. With one relaxation time, the current's spin polarisation is 43%, in favour of the majority spin."]}, "run_times": {"this_property": ["r²SCAN single point with band energies, 35 runs (12 atoms, 576 k-points, spin-polarised): from 19 s (bands at 362 k-points) to 69 s (bands at 453 k-points) on 16 vCPUs, summing to 21 min.", "BoltzTraP2, band interpolation and Boltzmann transport, 5 runs (12 atoms, 15 bands): from 6 s (68 irreducible k-points) to 60 s (2,719 irreducible k-points) on 4 vCPUs (AMD EPYC), summing to 94 s.", "BoltzTraP2, band interpolation and Boltzmann transport (12 atoms, 15 bands, 8,394 irreducible k-points): 4.9 min on 32 vCPUs (AMD EPYC).", "Together these used 8.2 vCPU-hours."]}}